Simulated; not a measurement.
{"film": "amorphous In–Zn oxide (In:Zn = 1:1)", "defect": "an oxygen vacancy", "method": "Plane-wave PAW DFT in VASP 6.6.1, with the potentials In_d, Ga_d_GW, Zn, O and H, at 450 eV, in a periodic amorphous cell of about 72 metal atoms, made self-consistent at the one k-point (¼, ¼, ¼). Each run begins with a rough one in PBEsol, which in a charged cell gives a BRMIX warning, as it starts from neutral atoms. Every run is a single point at a structure that r²SCAN relaxed in our DFT code, in a cell that a learned potential had quenched. A defect's structure is a minimum from a search about one site. It needn't be the lowest there, nor its charge the stable one. The cell has one defect for about 100 O, and a uniform background cancels any charge. Its O are matched to the perfect film's by the least movement, which also names any vacant site, and a distance from the defect is from the nearest of that site and its H. r²SCAN and LAK are meta-GGAs, and HSE06 is a screened hybrid. A quadrupole coupling, as NMR sees it, is C_Q = eQV_zz/h, where V_zz is the largest principal value in size of the electric field gradient at the nucleus, with the atoms at rest and no spin. η is that tensor's asymmetry, from 0 to 1, and near 1 the sign of C_Q means little. Q is 2.85783 for ²H, −25.58 for ¹⁷O, 772 for ¹¹⁵In, 107 for ⁷¹Ga and 122 for ⁶⁷Zn, in mb (Pyykkö, Mol. Phys. 116, 1328, 2018), the last good to 8%. The cores are frozen, so their polarisation is left out. The atoms described are any H, any hydroxyl's O, the nearest metal to any H on metal and, where electrons are trapped, the nearby metal or pair of metals whose spheres gain most s electrons in r²SCAN. Beside an H, those must also match the metals that hold the electrons in our DFT code. If that leaves no O or no metal, the most changed one is added, which is that within 4 Å whose 1s level the defect moves most, up or down. In, Ga and Zn count as bonded to O within 2.65, 2.35 and 2.5 Å, and to H within 2.45, 2.2 and 2.25, and H to O within 1.3.", "film's_making": "The film is modelled by 7 cubic, periodic and stoichiometric cells of 162 atoms, with no surface and no hydrogen of their own. A learned potential cooled each from a melt, at 10 K/ps from 1,900 to 700 K, at no pressure. 5 more of this film's cells were dropped for beginning to crystallise. r²SCAN relaxed the cells to zero pressure, though a cube keeps a shear stress of about 1 GPa, and aged them: it put a vacancy (neutral, and +2) or a proton at each O, or a hydride beside each metal atom, relaxed, undid that and relaxed again, and kept any form that was over 0.04 eV lower with no O–O or metal–metal bond. A wider search can still find lower ones. A sputtered or ALD film isn't made so, and its structure may differ.", "known_errors": "Against PySCF's r²SCAN with all electrons in 11 small molecules, the gradients at In, Ga and Zn were on average 10 to 12% too small with the usual potentials, and 2 to 4% with semicore ones, which free the next s and p shells. With either they were about 4% too small at O, and 3% too large at H. In four cells of amorphous InGaZnO₄, semicore potentials raised In's by 10%, Ga's by 9% and Zn's by 4%. No value here is corrected for that. In five defects' cells with the usual potentials, a cutoff of 600 eV or four k-points moved an element's in r²SCAN by under 1% on average. No larger cell was tried, and no second code has repeated a film.", "lab_check": "Against seven measured couplings of Zn, Ga and O in crystalline oxides and hydroxides, r²SCAN's median miss was 20%, which misses our bar of 15%, LAK's 20% and HSE06's 18%. r²SCAN's were 20 to 26% too small at three Ga, 43% at the one Zn, and up to 17% too large at three O. With semicore potentials, which we tried afterwards, its median miss was 18%. We found none at In or H, or in a film.", "series": "Quadrupole couplings: oxygen vacancies in amorphous In–Zn oxide (In:Zn = 1:1)", "cell": {"name": "cell 7, site 147", "atoms_with_no_defect": "In36 Zn36 O90", "side_Å": 12.81, "film's_density_g/cm³": 6.32}, "charge": "0", "metals_about_the_vacant_site_in_the_perfect_film": "InZn2", "atoms_within_4_Å_of_the_defect_or_described_below,_by_their_numbers_in_this_cell,_xyz_in_Å": "the vacant site: 0.00 0.00 0.00; Zn 37: 0.35 -1.20 -0.69; Zn 52: -1.55 0.59 -0.18; In 2: 1.53 0.88 0.70; O 103: 2.11 -1.98 0.03; O 102: 0.44 1.54 2.41; O 73: -1.50 2.39 -1.07; O 141: -0.76 -2.70 -1.32; O 81: 1.25 -1.48 -2.54; O 106: 1.81 2.75 -0.30; O 129: -2.84 1.31 1.16; O 110: -2.98 0.08 -1.52; O 127: 1.26 -1.11 2.91; Zn 56: -1.55 1.41 2.69; Zn 54: -0.50 -1.87 2.89; Zn 65: -2.53 -1.76 -1.71; O 116: 3.43 0.41 -0.78; Zn 64: 3.02 -1.25 -1.62; Zn 50: -0.04 3.62 -0.51; Zn 60: -1.99 1.43 -2.75; Zn 38: 0.73 -0.03 -3.66; O 132: -1.69 -0.41 3.31; O 87: 3.28 0.67 1.93; Zn 71: 2.85 1.89 -1.90; O 79: 1.46 1.71 -3.22; In 0: 3.04 -1.65 2.00", "nuclei": [{"nucleus": "¹⁷O of atom 102", "is": "the most changed O within 4 Å", "neighbours_(and_how_many_O_each_metal_has)": "Zn at 1.91 Å (4 O), Zn at 2.00 Å (4 O), Zn at 2.01 Å (4 O), In at 2.13 Å (4 O)", "from_the_defect_Å": 2.89, "in_the_perfect_film": "Zn at 1.90 Å (4 O), Zn at 1.98 Å (4 O), Zn at 2.00 Å (4 O), In at 2.13 Å (5 O)", "moved_from_there_Å": 0.11, "in_the_perfect_film_in_r²SCAN": {"C_Q_MHz": -1.01, "η": 0.92}, "C_Q_MHz": {"r²SCAN": -1.61, "LAK": -1.51, "HSE06": -1.66}, "η": {"r²SCAN": 0.42, "LAK": 0.46, "HSE06": 0.42}}, {"nucleus": "¹¹⁵In of atom 2", "is": "a metal with a share of the trapped electrons", "neighbours": "O at 2.13, 2.14, 2.15 and 2.45 Å; nearest metal Zn at 2.76 Å", "from_the_defect_Å": 1.9, "in_the_perfect_film": "O at 2.07, 2.11, 2.13, 2.14 and 2.42 Å; nearest metal Zn at 3.09 Å", "moved_from_there_Å": 0.18, "s_electrons_gained_in_r²SCAN": 0.05, "in_the_perfect_film_in_r²SCAN": {"C_Q_MHz": -182, "η": 0.81}, "C_Q_MHz": {"r²SCAN": 87, "LAK": 91, "HSE06": 94}, "η": {"r²SCAN": 0.67, "LAK": 0.8, "HSE06": 0.68}}], "other_atoms_within_4_Å": {"columns": "the atom (and its neighbours), its distance from the defect in Å, C_Q in MHz in the perfect film in r²SCAN, the same here in r²SCAN, LAK and HSE06, and η here in r²SCAN", "rows": ["Zn 37 (3 O, was 4 O) 1.42 25.6 15.1 -15.8 -16.2 0.95", "Zn 52 (3 O, was 4 O) 1.67 -19.6 -6.2 -7.0 -6.4 0.53", "O 103 (In2Zn2) 2.89 -1.03 1.13 1.02 1.25 0.92", "O 73 (InZn3) 3.02 2.60 -2.23 -2.15 -2.23 0.70", "O 141 (In2Zn2) 3.10 0.96 1.78 1.75 1.88 0.81", "O 81 (InZn3) 3.19 -2.66 -2.75 -2.66 -2.87 0.61", "O 106 (In2Zn2) 3.31 -1.08 -1.74 -1.64 -1.89 0.45", "O 129 (InZn3) 3.33 2.19 2.69 2.56 2.82 0.96", "O 110 (Zn4) 3.35 -2.15 2.99 2.81 3.08 0.80", "O 127 (InZn2) 3.36 4.35 4.42 4.17 4.60 0.23", "Zn 56 (4 O) 3.41 27.7 24.7 25.1 24.9 0.62", "Zn 54 (4 O) 3.48 20.4 21.2 21.7 21.8 0.04", "Zn 65 (4 O) 3.52 25.0 24.2 24.5 24.7 0.72", "O 116 (In2Zn2) 3.54 2.55 2.65 2.56 2.75 0.89", "Zn 64 (4 O) 3.65 26.2 25.3 25.7 25.6 0.57", "Zn 50 (4 O) 3.65 -15.5 -14.2 -14.5 -14.8 0.32", "Zn 60 (4 O) 3.68 -22.4 21.3 21.8 21.8 0.95", "Zn 38 (4 O) 3.73 24.7 22.9 23.3 23.5 0.64", "O 132 (InZn2) 3.74 4.82 4.83 4.48 5.10 0.21", "O 87 (In3Zn) 3.87 -2.39 -2.68 -2.58 -2.81 0.11", "Zn 71 (4 O) 3.91 21.6 22.8 23.1 23.2 0.40", "O 79 (InZn2) 3.93 5.27 5.20 4.84 5.40 0.68", "In 0 (6 O) 3.99 170 159 159 167 0.95"]}, "run_times": ["r²SCAN ground state, with core levels and field gradients, in VASP, 2 runs (161 to 162 atoms): 557 to 746 s each on 16 vCPUs (AMD EPYC, Intel Xeon).", "LAK ground state, with core levels and field gradients, in VASP (161 atoms): 666 s on 16 vCPUs (Intel Xeon).", "HSE06 ground state, with core levels and field gradients, in VASP (161 atoms): 2,638 s on 16 vCPUs (AMD EPYC)."]}